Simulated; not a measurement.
{"formula": "NaInGa2I4", "space_group": "P2/m", "property": "effective masses", "method": {"name": "r²SCAN+rVV10 without spin–orbit coupling or phonons, as the bare bands' conductivity masses, averaged over each edge's carriers at 300 K", "program": "The DFT code and BoltzTraP2 26.3.1", "known_error": "In our tests against HSE06 with spin–orbit coupling, r²SCAN's mean masses were 8% off for the electrons of 12 semiconductors and 13% off for the holes of nine, which were mostly too light."}, "notes": ["A carrier's mass is the harmonic mean over directions.", "The distance to the next band is the least at one k-point, among the states within 0.1 eV of the edge.", "Spin–orbit coupling on its heavy atoms can change the masses markedly.", "Coordinates of k are in the reciprocal axes of the conventional cell.", "The remaining notes are on the crystal's structure and ground state.", "The gap of a halide in r²SCAN+rVV10 is typically 25 to 35% too narrow, by our tests."], "values": {"electron_mass_mₑ": 0.29, "electron_masses_by_direction_mₑ": {"at 3° from [101]": 0.23, "along b": 0.24, "at 3° from [10−1]": 0.57}, "electron_density_of_states_mass_mₑ": 0.34, "effective_density_of_conduction_states_at_300_K_per_cm3": 5.1e+18, "conduction_bottom_at": "zone-boundary point k = (0.5, 0.5, −0.5)", "distance_to_the_next_conduction_band_eV": 0.16, "hole_mass_mₑ": 0.22, "hole_masses_by_direction_mₑ": {"at 8° from [101]": 0.22, "across that direction": 0.21}, "hole_density_of_states_mass_mₑ": 0.31, "effective_density_of_valence_states_at_300_K_per_cm3": 4.3e+18, "valence_top_at": "Γ", "distance_to_the_next_valence_band_eV": 2.13}, "structure": {"cell": {"a": 8.051, "b": 4.64, "c": 8.13, "beta": 109.22}, "sites": [["Na", "1a", 0, 0, 0], ["In", "1f", 0, 0.5, 0.5], ["Ga", "1e", 0.5, 0.5, 0], ["Ga", "1g", 0.5, 0, 0.5], ["I", "2m", 0.2584, 0, 0.7644], ["I", "2n", 0.25, 0.5, 0.2389]], "relaxed_in": "r²SCAN+rVV10", "starting_structure": "a calculated one from the Alexandria database"}, "ground_state": {"method": "r²SCAN+rVV10", "program": "dft", "energy_above_hull_meV_per_atom": 103, "magnetic_order": "none"}, "notes_on_the_results": {"notes": ["The valence band comes within 0.02 eV of its top at the zone-boundary point k = (0.5, 0.5, −0.5) too."]}, "run_times": {"this_property": ["r²SCAN+rVV10 single point with band energies, 6 runs (8 atoms, 32 k-points): from 8 s (bands at 63 k-points) to 17 s (bands at 320 k-points) on 16 vCPUs (Intel Xeon), summing to 82 s.", "BoltzTraP2, band interpolation and Boltzmann transport (8 atoms, 3 bands, 645 irreducible k-points): 23 s on 4 vCPUs (Intel Xeon).", "Together these used 23 vCPU-minutes."]}}